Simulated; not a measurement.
{"formula": "CsLuMnO3", "space_group": "Cmcm", "property": "magnetocrystalline anisotropy and orbital moments", "method": {"name": "r²SCAN with spin–orbit coupling, in the projected form, by second variation", "program": "dft", "known_error": "On insulators with first-row d³ or high-spin d⁵ ions in our tests, it missed the measured anisotropy by up to 0.35 meV per magnetic atom. On eight of those in the DFT code, second variation missed by up to 0.13 meV, which was half of that crystal's measured value, and gave the wrong sign for one with a tiny anisotropy. r²SCAN has no unique form for spins that can tilt. On 60 random magnets with small cells, in the DFT code but with older PAW data and coarser k-meshes, the spin–orbit part in its multicollinear form, which we trust less, differed from the projected form's by a median of 21%, and had the other sign for 6. In the projected form, second variation came within 10% of self-consistent runs for 56 of the 58 of those that had both."}, "notes": ["In the calculated order, spins are opposed in all of the Mn–Mn pairs at 3.50 Å and in none at 4.99 Å. The real crystal's pattern can be another.", "The anisotropy is for 0 K, and includes the dipolar energy.", "An element's sites are numbered as they come in the structure.", "The remaining notes are on the crystal's structure and ground state.", "In our tests on oxides of divalent Mn or Ni, the gap in r²SCAN with a U was mostly too narrow, by up to 1.8 eV.", "r²SCAN+U can choose the wrong magnetic order, or give one to a crystal that really has none."], "structure": {"cell": {"a": 3.498, "b": 14.212, "c": 9.012}, "sites": [["Cs", "4c", 0, 0.3004, 0.25], ["Lu", "4a", 0, 0, 0], ["Mn", "4c", 0, 0.5756, 0.25], ["O", "4c", 0, 0.9865, 0.25], ["O", "8f", 0, 0.4022, 0.5365]], "relaxed_in": "r²SCAN+U (U = 1.7 eV on Mn)", "starting_structure": "a calculated one from the Open Quantum Materials Database"}, "values": {"anisotropy_constant_MJ_per_m3": 0.19, "anisotropy_energy_meV_per_magnetic_atom": 0.14, "easy_axis": "c", "hard_axis": "[1 0 0]", "direction_is_clear_of_the_known_error": false}, "ground_state": {"method": "r²SCAN+U", "program": "dft", "energy_above_hull_meV_per_atom": 54, "magnetic_order": "antiferromagnetic"}, "notes_on_the_results": {"notes": ["Spin–orbit coupling is added to the collinear state by second variation. In r²SCAN the spin moments within atomic spheres are Mn ±3.70, O2 ±0.06 μB. This calculation leaves out the U, so its moments and gap differ from the ground state's. Without spin–orbit coupling, and on a rough k-mesh, the gap is about 2.0 eV.", "The easiest direction comes out as c. Spins along [−0.07 1 0] cost 0.136 meV per magnetic atom more, and along [1 0 0], the hardest, 0.147. The barrier between the first two is K = 0.194 MJ/m³. In our tests on insulators semilocal functionals have missed by as much as this K, so which direction is easiest is in some doubt. The order has less symmetry than the crystal, and this is for the domain whose spins are reversed by the shortest step along [1 −1 0] and kept by that along [110].", "In meV per magnetic atom, the energy along [−0.07 1 0] less that along c is made of +0.112 from spin–orbit coupling in second variation and +0.024 from the dipolar fields between the atoms (without a sample's shape). Half the change in each element's spin–orbit energy is Cs +0.030, Lu +0.076, Mn +0.023, O −0.017. That splits what two elements cause together equally between them, and would add up to the first part if second order were exact.", "Orbital moments projected on orthogonalised (Löwdin) atomic orbitals are all under 0.002 μB.", "The dipolar part is summed over the spin density of the run without spin–orbit coupling. It leaves out each atom's field on itself, taking an atom to be all the points that lie nearest to it. With touching spheres as the atoms, it would be −0.025 meV per magnetic atom, in place of +0.024.", "In its projected form, r²SCAN sees the spin density only along the direction that is being tested, so a tilt of the spins away from that direction has no exchange field.", "The finest k-mesh has 192 points, with a smearing of 0.05 eV. The directions are compared by their free energies at that smearing. The PAW data and the cutoff, of 594 eV, are the defaults of the DFT code."]}, "run_times": {"this_property": ["r²SCAN single point (24 atoms, 24 k-points, spin-polarised): 18 s on 8 vCPUs (Intel Xeon).", "NumPy and SciPy, dipolar sum over the spin density: 11 s on 8 vCPUs (Intel Xeon).", "r²SCAN single point with force-theorem magnetic anisotropy, continued from the converged state, 2 runs (24 atoms, 24 k-points, spin-polarised): 70 s and 3.9 min (192-point k-mesh for the non-self-consistent bands) on 8 vCPUs (Intel Xeon).", "Together these used 44 vCPU-minutes."]}}